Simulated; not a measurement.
{"property": "core-level binding energies and their shifts (XPS)", "surface": "bare Cu(111)", "species": "SiH2(NMe2)2 (bis(dimethylamino)silane), adsorbed whole. Its Si is bonded to 2 Cu of the surface; 2 of its H are each bonded to 1 Cu of the surface; 1 of its N is bonded to 1 Cu of the surface.", "structure_from": "r²SCAN+rVV10 in our DFT code relaxed it, after a search with a learned potential. It's the lowest structure found in which the adsorbate stays whole, and its reactions, which may lead lower, weren't searched for. In that functional it lies at -1.53 eV from the clean slab and the free adsorbate.", "series": ["Core levels after adsorption of the dimethylaminosilanes on bare Cu(111), changing the number of amino groups", "Core levels after adsorption of the disubstituted silanes, SiH2X2, on bare Cu(111), changing the group X", "Core levels after adsorption of SiH2(NMe2)2 on the close-packed faces of bare metals, changing the metal", "Core levels after adsorption of SiH2(NMe2)2 on the metals, nitrides and oxides that meet in selective deposition, changing the surface"], "slab": "The slab was cut from the bulk crystal, with 4 atomic layers. The lowest 2 are held at the bulk's places. Here its cell has 64 Cu, Si, 14 H, 4 C and 2 N in all, on 0.88 nm², which makes 1.14 of the added species per nm².", "definition": "A binding energy is the energy that takes one electron out of that atom's core shell, with the other electrons relaxed and the nuclei held, as in the main line of an X-ray photoelectron spectrum (XPS). It counts from the Fermi level. For a shift from a gas, the clean face's work function is added. A shift is this line less the other, so that a positive one is a higher binding energy. Its initial-state part is the change in the depth of the shell's Kohn–Sham level without a hole, and its final-state part is the rest, which is negative where the hole is better screened. Satellites, multiplets and vibrations are left out.", "method": "Plane-wave PAW DFT in VASP 6.6.1, in r²SCAN, RPBE and PBEsol, all on that one structure, with a cutoff of 450 eV, real-space projectors, Gaussian smearing of 0.15 eV, a shifted 4×4 mesh, and the Coulomb kernel cut off across the vacuum. The PAW files are Cu, Si_GW, H, C and N_GW. Each energy is the difference of two self-consistent total energies, with and without the hole (ΔSCF). The hole is spherical and has no spin, and the rest of the core is frozen. The runs have no spin. The electron goes to the Fermi level. Our own classical correction, for a charge and its mirror image with the calculated dipole, takes out the repulsion of the hole's periodic images. Charges are Bader's, from critic2, and count the hole's own. They're only a rough guide to a shift, since a hole makes its atom's basin swell, and the border between two atoms of one element moves easily. So a species' gain of Bader electrons overstates what the hole draws from the slab, most of all where its atom is bonded to the surface. A bond here is a distance within about 0.4 Å of the sum of two covalent radii.", "scale": "The calculation gives only differences, so each functional is made to match one measured line of each element, which no shift depends on: Si 2p3/2 at 107.1 eV in SiH4 gas (our estimate from the 107.3 eV that Ozaki et al., 2016 give for Si 2p, which we take for the doublet's centre); N 1s at 405.52 eV in NH3 gas (as given by Jana and Herbert, 2023); C 1s at 290.84 eV in CH4 gas (as given by Wang and Chong, 2025); Cu 2p3/2 at 932.7 eV from the Fermi level in copper (as given by the X-Ray Data Booklet).", "known_errors": "Our lab check was on faces of metals, clean and with atoms or small molecules. r²SCAN missed 19 measured shifts of the substrate's own top atoms by 0.07 eV on average, or 20% of their mean size (RPBE by 0.06 eV and PBEsol by 0.06 eV), and by 0.1 at most, and had the right sign in 15 of the 15 of 0.2 eV or more. It missed 34 binding energies by 0.20 eV on average, or 0.05% (RPBE by 0.26 eV and PBEsol by 0.27 eV), and by 0.7 at most. In a change of those from one species or surface to another it missed by 0.29 eV, or 23% of the changes' mean size. That met our own marks. It had no case like this one, with such a species on this sort of substrate, so these values' errors may be larger. On the molecules by which we chose the PAW files, r²SCAN's shifts differed on average from those of all-electron PySCF, whose whole core relaxes, by 0.18 eV for Si (7%; 6 molecules; 0.11 eV in the final-state part alone), 0.04 eV for N (1%; 8 molecules; 0.02 eV in the final-state part alone), 0.05 eV for C (1%; 10 molecules; 0.03 eV in the final-state part alone) and 0.09 eV for Cu (16%; 3 molecules; 0.10 eV in the final-state part alone). In tests on Al, Cu or Ru, a line moved by 0.02 eV on average and 0.07 at most with the holes twice as far apart, at the same coverage (6 holes, in PBEsol); by 0.01 eV on average and 0.02 at most with a finer k-mesh (6 holes, in PBEsol); by 0.04 eV on average and 0.14 at most with a cutoff of 600 eV and exact projectors (6 holes, in r²SCAN). At the top of a tall species the holes' distance moved one by 0.11 eV. No thicker slab of a metal was tested. No shift of a surface species from a free molecule was checked against measurements, and such a one also has the error of the face's vacuum level. The lines are for this coverage, and include the field of the species in the other cells. In three PBEsol tests outside metals, a quarter of the coverage moved a line by 0.14 to 0.37 eV, or 14 to 27% of the species' change to the vacuum level. A line also depends on its structure: bonds 0.02 Å shorter moved one molecule's Hf 4f by 0.22 eV.", "substrate": {"about": "Its own lines are of a hole in a supercell of 64 atoms of the bulk crystal, at the slab's calculated lattice. The scales' crystals have lattices of their own, so even a pure metal's line can differ a little from the one that sets its scale.", "binding_energy_eV": {"Cu 2p3/2": {"r²SCAN": 932.8, "RPBE": 932.81, "PBEsol": 932.81}}, "clean_face's_work_function_eV": {"r²SCAN": 4.85, "RPBE": 4.61, "PBEsol": 4.92}, "work_function_with_the_species_in_r²SCAN_eV": 3.47}, "lines": [{"line": "Si 2p3/2", "atom": "Si1", "which_is": "Si in SiH2(NMe2)2, bonded to 2 H and 2 N, and to 2 Cu of the surface", "atoms_like_it_with_itself": 1, "bond_lengths_ang": {"H": [1.63, 1.63], "N": [1.71, 1.79], "surface Cu": [2.33, 2.33]}, "height_over_the_clean_face's_outermost_heavy_atom_ang": 2.0, "binding_energy_eV": {"r²SCAN": 100.8, "RPBE": 100.8, "PBEsol": 100.75}, "shifts": [{"from": "free SiH2(NMe2)2's Si bonded to 2 H and 2 N", "eV": {"r²SCAN": -0.68, "RPBE": -0.85, "PBEsol": -0.6}, "initial-state_part_in_r²SCAN_eV": 2.23, "final-state_part_in_r²SCAN_eV": -2.91}], "in_r²SCAN": {"bader_charge_without_and_with_the_hole_e": [2.5, 1.64], "species'_gain_of_bader_electrons_with_the_hole": 0.96, "correction_for_the_hole's_images_already_included_eV": -0.01}}, {"line": "N 1s", "atom": "N2", "which_is": "N in SiH2(NMe2)2, bonded to 2 C and Si, and to Cu of the surface", "atoms_like_it_with_itself": 1, "bond_lengths_ang": {"C": [1.47, 1.47], "Si": [1.79], "surface Cu": [2.22]}, "height_over_the_clean_face's_outermost_heavy_atom_ang": 2.3, "binding_energy_eV": {"r²SCAN": 398.9, "RPBE": 398.94, "PBEsol": 399.02}, "shifts": [{"from": "free SiH2(NMe2)2's N bonded to 2 C and Si", "eV": {"r²SCAN": -0.24, "RPBE": -0.39, "PBEsol": -0.21}, "initial-state_part_in_r²SCAN_eV": 2.33, "final-state_part_in_r²SCAN_eV": -2.57}], "in_r²SCAN": {"bader_charge_without_and_with_the_hole_e": [-1.45, -1.31], "species'_gain_of_bader_electrons_with_the_hole": 0.59, "correction_for_the_hole's_images_already_included_eV": -0.04}}, {"line": "C 1s", "atom": "C3", "which_is": "C in SiH2(NMe2)2, bonded to 3 H and N", "atoms_like_it_with_itself": 4, "bond_lengths_ang": {"H": [1.09, 1.1, 1.1], "N": [1.45]}, "height_over_the_clean_face's_outermost_heavy_atom_ang": 3.6, "doubt": "With a hole in every cell the work function is under 2 eV, so the species probably draws too many electrons. In one such test, putting the holes twice as far apart cut those by 30%, and the line by 0.11 eV.", "binding_energy_eV": {"r²SCAN": 285.96, "RPBE": 285.97, "PBEsol": 285.86}, "shifts": [{"from": "free SiH2(NMe2)2's C bonded to 3 H and N", "eV": {"r²SCAN": -0.44, "RPBE": -0.6, "PBEsol": -0.45}, "initial-state_part_in_r²SCAN_eV": 1.32, "final-state_part_in_r²SCAN_eV": -1.76}], "in_r²SCAN": {"bader_charge_without_and_with_the_hole_e": [0.37, -0.77], "species'_gain_of_bader_electrons_with_the_hole": 0.54, "range_of_the_like_atoms'_initial-state_shifts_from_this_one_eV": [0.0, 0.16], "correction_for_the_hole's_images_already_included_eV": -0.13}}, {"line": "N 1s", "atom": "N4", "which_is": "N in SiH2(NMe2)2, bonded to 2 C and Si", "atoms_like_it_with_itself": 1, "bond_lengths_ang": {"C": [1.45, 1.45], "Si": [1.71]}, "height_over_the_clean_face's_outermost_heavy_atom_ang": 3.1, "doubt": "With a hole in every cell the work function is under 2 eV, so the species probably draws too many electrons. In one such test, putting the holes twice as far apart cut those by 30%, and the line by 0.11 eV.", "binding_energy_eV": {"r²SCAN": 398.67, "RPBE": 398.7, "PBEsol": 398.75}, "shifts": [{"from": "free SiH2(NMe2)2's N bonded to 2 C and Si", "eV": {"r²SCAN": -0.47, "RPBE": -0.64, "PBEsol": -0.48}, "initial-state_part_in_r²SCAN_eV": 1.68, "final-state_part_in_r²SCAN_eV": -2.15}], "in_r²SCAN": {"bader_charge_without_and_with_the_hole_e": [-1.58, -1.34], "species'_gain_of_bader_electrons_with_the_hole": 0.59, "correction_for_the_hole's_images_already_included_eV": -0.1}}, {"line": "Cu 2p3/2", "atom": "Cu5", "which_is": "surface Cu bonded to H and 9 Cu, and to Si of the species", "atoms_like_it_with_itself": 2, "bond_lengths_ang": {"H": [1.64], "Cu": "2.49 to 2.62", "species Si": [2.33]}, "height_over_the_clean_face's_outermost_heavy_atom_ang": 0.0, "binding_energy_eV": {"r²SCAN": 933.35, "RPBE": 933.35, "PBEsol": 933.36}, "shifts": [{"from": "the substrate's own line", "eV": {"r²SCAN": 0.54, "RPBE": 0.54, "PBEsol": 0.55}, "initial-state_part_in_r²SCAN_eV": 0.7, "final-state_part_in_r²SCAN_eV": -0.16}], "in_r²SCAN": {"bader_charge_without_and_with_the_hole_e": [-0.02, 0.49], "correction_for_the_hole's_images_already_included_eV": 0.0}}, {"line": "Cu 2p3/2", "atom": "Cu6", "which_is": "surface Cu bonded to 9 Cu, and to N of the species", "atoms_like_it_with_itself": 1, "bond_lengths_ang": {"Cu": "2.50 to 2.61", "species N": [2.22]}, "height_over_the_clean_face's_outermost_heavy_atom_ang": 0.1, "binding_energy_eV": {"r²SCAN": 932.58, "RPBE": 932.59, "PBEsol": 932.59}, "shifts": [{"from": "the substrate's own line", "eV": {"r²SCAN": -0.22, "RPBE": -0.22, "PBEsol": -0.22}, "initial-state_part_in_r²SCAN_eV": -0.24, "final-state_part_in_r²SCAN_eV": 0.02}], "in_r²SCAN": {"bader_charge_without_and_with_the_hole_e": [0.13, 0.63], "correction_for_the_hole's_images_already_included_eV": 0.0}}], "agreement_of_the_functionals": {"shifts_whose_sign_they_agree_on": 6, "shifts_whose_sign_they_disagree_on": 0, "their_mean_span": "0.13 eV, or 29% of the shifts' mean size"}, "clean_face's_top_atoms'_binding_energies_in_r²SCAN_eV": ["Cu bonded to 9 Cu, 0.0 Å deep: 932.48", "Cu bonded to 12 Cu, 2.0 Å deep: 932.77"], "structure": {"about": "In Å, with z along the outward normal. The atoms with lines are numbered, and the rest of the species and the slab's nearest atoms follow.", "cell_ang": [[10.07, 0.0, 0.0], [-5.035, 8.721, 0.0], [0.0, 0.0, 21.0]], "atoms": ["Si1 0.00 0.00 0.00", "N2 1.51 -0.87 0.40", "C3 -1.02 1.99 1.66", "N4 -1.06 0.62 1.20", "Cu5 -0.80 -1.05 -1.92", "Cu6 1.80 -1.04 -1.80", "H 0.77 1.40 -0.32", "H -0.83 -1.37 -0.31", "C -2.25 -0.08 1.65", "H -0.15 2.51 1.27", "H -1.92 2.54 1.34", "H -0.97 2.03 2.76", "H -3.16 0.45 1.34", "H -2.29 -1.09 1.24", "H -2.26 -0.16 2.75", "C 2.59 -0.11 1.04", "C 1.39 -2.19 1.05", "H 3.54 -0.65 0.92", "H 2.70 0.87 0.59", "H 2.39 0.01 2.12", "H 0.60 -2.77 0.59", "H 1.18 -2.07 2.12", "H 2.33 -2.74 0.93", "Cu 0.51 1.22 -1.92", "Cu -1.99 -0.31 -3.98", "Cu -2.03 -3.22 -1.97", "Cu 3.03 -3.21 -1.97", "Cu 4.30 -1.03 -1.97", "Cu -0.75 -2.48 -3.99", "Cu 0.52 -0.30 -3.92", "Cu -3.31 -1.02 -1.97", "Cu 0.50 -3.25 -2.00", "Cu -2.04 1.17 -1.96", "Cu 3.06 1.18 -2.00", "Cu 1.77 -2.46 -3.96", "Cu 3.01 -0.31 -3.96", "Cu -3.27 -5.36 -1.97", "Cu 4.26 -5.34 -1.97", "Cu -3.26 -2.48 -3.98", "Cu -0.74 1.87 -3.98"]}, "run_times": ["the ground state of a slab in VASP, in PBEsol and then RPBE and then r²SCAN (85 atoms): 1,454 s on 16 vCPUs (AMD EPYC).", "a core hole of a slab in VASP, in PBEsol and then RPBE and then r²SCAN, 6 runs (85 atoms): 1,624 to 2,433 s each on 16 vCPUs (AMD EPYC, Intel Xeon)."]}